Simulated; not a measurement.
{"formula": "Ti2Ni3Al", "space_group": "Cmmm", "property": "optical response and colour of a metal", "method": {"name": "r²SCAN", "program": "dft", "known_error": "In our tests on 21 metals, its reflectance near 633 nm missed the measured one by 4 percentage points in the median, but by 19 to 28 in copper, TiN and AuAl₂, and in an earlier test by 38 in VN."}, "notes": ["The spectrum is that of independent particles, without local fields or spin–orbit coupling. The free electrons' damping isn't calculated, but taken as 0.1 eV. The transitions between bands are smeared by 0.1 eV, and their lifetimes, which would smooth peaks and dips, are left out.", "A reflectance is a flat surface's at normal incidence, and the colour is that of its mirror reflection in daylight. They and ε are means over polarisations. The film is free-standing and has that mean ε, and the sunlight is AM1.5G. The sphere is far smaller than the wavelength, and a value for a range is a mean over photon energy. The dip is the lowest clear local minimum from 390 to 750 nm, and its place is only rough.", "The lowest plasmon is taken as the first energy at which ε₁ rises through zero with an ε₂ under 2, or under 5 if that zero is sharp. The strongest peak of energy loss can lie far higher. Over 8 eV ε₁ often grazes zero, so the plasmon can be many eV wide, and another zero could have counted. Its energy hasn't been tested against measurement."], "structure": {"cell": {"a": 4.15, "b": 12.528, "c": 2.988}, "sites": [["Ti", "4i", 0, 0.3378, 0], ["Ni", "2c", 0.5, 0, 0.5], ["Ni", "4j", 0, 0.1768, 0.5], ["Al", "2a", 0, 0, 0]], "relaxed_in": "r²SCAN", "starting_structure": "a calculated one from the Alexandria database"}, "values": {"unscreened_plasma_energy_of_free_electrons_eV": 3.67, "least_unscreened_plasma_energy_over_polarisations_eV": 2.47, "polarisation_of_plasmon_and_onset": "along c", "lowest_plasmon_eV": 16.05, "interband_onset_eV": null, "reflectance_percent": {"450 nm": 49, "550 nm": 46, "633 nm": 40, "650 nm": 39}, "permittivity_at_633_nm": {"ε1": 9.7, "ε2": 12}, "dip_in_reflectance": {"wavelength_nm": 650, "reflectance_percent": 39}, "interband_ε2": {"0.5 eV": 83, "0.75 eV": 39, "1 eV": 30, "1.25 eV": 18, "1.5 eV": 15, "2 eV": 12, "3 eV": 23, "5 eV": 8.9}, "colour_CIELAB": {"L*": 73, "a*": -3, "b*": -5, "C*": 5}, "sunlight_absorbed_by_an_opaque_piece_percent": 46, "daylight_through_a_10_nm_film_percent": 26, "width_of_hyperbolic_range_eV": 0.0, "absorption_of_a_small_sphere_in_water_um2_per_um3": {"400 to 700 nm": 9.7, "700 to 1350 nm": 7.5}, "mean_interband_ε2_from_800_to_2500_nm": 32}, "ground_state": {"method": "r²SCAN", "program": "dft", "energy_above_hull_meV_per_atom": 96, "magnetic_order": "none"}, "notes_on_the_results": {"notes": ["The free electrons' plasma energy is 3.67 eV (3.1 along a, 2.5 along b and 4.9 along c). The plasmon is given for light polarised along c, where the crystal conducts best. That polarisation's ε₁ first rises through zero at 1.81 eV, but with an ε₂ of 11 that is too damped to count as a plasmon. The lowest zero that is sharp, or has little loss, is the plasmon at 16.05 eV.", "Up to 8 eV, the mean ε₂ of the transitions between bands has local peaks of 24 at 3.2 eV and 6.5 at 6.8 eV. For light polarised along c, the ε₂ of the transitions between bands is already over 1 at 0.3 eV, the lowest energy that is looked at, so no onset is given. A clear window, in which it stays under 1 just above the plasmon, is looked for only where the plasmon lies under 5 eV.", "At 633 nm, depending on the polarisation, it reflects 40% along a, 43% along b and 35% along c, a contrast of 8 points.", "Between 0.5 and 5 eV, a small sphere of it in water absorbs with its most prominent peak at 1.76 eV, where its cross-section for each volume is 11 μm² per μm³ and ε is −0.83 + 12i for the polarisation that absorbs most. By 5 eV that cross-section has risen further, to 56. The sphere's plasmon needs ε₁ near −3.5 and a small ε₂.", "From 1.42 eV to 1.80 eV, ε₁ is negative for one polarisation and positive for another, and that is the widest of several such stretches. But to count as hyperbolic it has to be larger in size than ε₂ in both, and no such range is 0.05 eV wide. Within that stretch it comes nearest at 1.52 eV, where ε is 1.0 + 17i along a, 2.6 + 13i along b and −3.0 + 15i along c."]}, "run_times": {"this_property": ["r²SCAN single point with independent-particle optics (6 atoms, 768 k-points, 93 bands, k·p interpolation between the k-points): 86 s on 4 vCPUs (Intel Xeon)."]}}